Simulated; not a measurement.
{"title": "First ligand exchange, on Si(100)-(2×1), with one OH and one H on each dimer, and every OH on the same side of the row: Si₂Cl₆ binds at O–H and loses Cl as HCl", "sort": "first ligand exchange", "process": "Steps of this sort occur in a precursor's half-cycle of atomic layer deposition. These molecules and this surface are one of many combinations that were calculated for comparison, and need not be a working process.", "equation": "O–H* + Si₂Cl₆ → O–Si(SiCl₃)Cl₂* + HCl", "notation": "A star marks what is bound to the surface. SiCl₃ is trichlorosilyl.", "surface": "Si(100)-(2×1), with one OH and one H on each dimer, and every OH on the same side of the row", "molecules": ["Si₂Cl₆, hexachlorodisilane (HCDS)", "HCl, hydrogen chloride"], "series": [{"series": "on several surfaces: Si₂Cl₆ binds at X–H and loses Cl as HCl", "what_changes": "the surface", "here": "Si(100)-(2×1), with one OH and one H on each dimer, and every OH on the same side of the row"}, {"series": "on Si(100)-(2×1), with one OH and one H on each dimer, and every OH on the same side of the row: a precursor of Si binds at O–H and loses Cl as HCl", "what_changes": "the rest of the precursor", "here": "Si₂Cl₆"}, {"series": "on Si(100)-(2×1), with one OH and one H on each dimer, and every OH on the same side of the row: Si₂Cl₆ loses one Cl after another, the first as it arrives from the gas", "what_changes": "the number of ligands already lost", "here": 0}], "method": {"slab": "The slab was cut from the bulk crystal, with 7 atomic layers and an H-capped back. The lowest 2 layers and their H are held. The best arrangements from annealing with the learned potential PET-MAD-S were at most 0.01 eV lower in DFT. The cell has r²SCAN+rVV10's own lattice constants. For this record DFT relaxed all but the 32 held atoms of the slab's 84 (Si₅₆H₂₄O₄), in a periodic cell of 10.87 by 10.87 Å at 90° (1.18 nm²) that is 27.5 Å high. Any DFT that went into making the slab beforehand, as for its lattice constants, was done in our DFT code, another plane-wave PAW code.", "dft": "Plane-wave PAW DFT in VASP 6.6.1, with a cutoff of 500 eV, a 2×2 mesh of k-points shifted from Γ by 0.5 and 0.5 of a step, Gaussian smearing of 0.01 eV and a dipole correction. Each gas is one molecule in a box, at the same cutoff. The PAW datasets are VASP's Cl_h, H_GW, O_GW_new and Si, whose projectors are applied in real space on slabs. Structures were converged on r²SCAN+rVV10's own forces, to 0.03 eV/Å unless a doubt says otherwise, by our optimiser, in which a learned potential only chooses the next point. Each energy is then a single point from a fresh start, with its total moment held at a whole number. Where a closed shell on a slab had orbitals that polarise easily, or a narrow gap, a start with opposed moments was tried too, and a triplet if that won, if the gap was narrow or, in r²SCAN+rVV10, if one atom had filled and empty levels close together. A molecule with a small gap was tried at other total moments. Other methods began from r²SCAN+rVV10's moments, and on a slab kept an open shell's total. The lowest state is given, and that search can miss a lower one. The values in HSE06-D3(BJ), rev-vdW-DF2 and RPBE are such single points on r²SCAN+rVV10's structures, and not those methods' own minima or saddles. RPBE has no dispersion term, so can put a state that dispersion binds, as it does a large adsorbed molecule, far too high. Short launches in RPBE start each run, seed its spins, and print the charges of r²SCAN+rVV10's orbitals, which they then hold still. Their energies and forces, of which VASP can warn, aren't used.", "search": "Paths were searched with the potential PET-MAD (PET-MAD-S 1.6, learned from r²SCAN without spin), with D3(BJ) added. From 2 choices of reacting atoms it relaxed 224 poses with the bonds half made, tried to climb from 36 of them to saddles, and drove the bonds from 20 other starts, and found 40 paths, repeats included. A second learned potential made 151 further searches for saddles and relaxed 200 poses of the adsorbed gas. The path that is given began as the second potential's proposal. 8 of the lowest paths were then tried in DFT. The record gives one that runs downhill from the gas if there is one, and otherwise the lowest, preferring those without side reactions. Each saddle has a negative curvature in DFT, and was followed down on both sides. A lower path, or another reaction altogether, may exist. Any barrier between the gas and the path's start wasn't searched for in DFT.", "clusters": "A value “on a cluster” is the slab's in HSE06-D3(BJ), plus the named method's less HSE06-D3(BJ)'s on H4Cl6OSi3, which is cut from each structure around the reacting atoms, with H on its 3 cut bonds. A gas is its own cluster. Those runs are PySCF's, all-electron and scalar-relativistic (X2C), with density fitting and no counterpoise correction. The functionals are in x2c-TZVPPall with added diffuse functions, and the VV10 and rVV10 terms are evaluated on densities that were converged without them. CCSD(T) is on restricted Hartree–Fock orbitals in x2c-TZVPPall, with a frozen core, and without the empty natural orbitals that MP2 and HSE06 hardly fill. MP2 adds those orbitals and the step to x2c-QZVPPall with diffuse functions, without extrapolating. Whatever the cluster leaves out, such as most of a molecule's binding by dispersion, stays the hybrid's. As a test of the cut, the change from r²SCAN+rVV10 to HSE06-D3(BJ) in the reaction energy differs by 0.18 eV between cluster and slab, or 27% of that value. In six other cases, ωB97M-V's values on a cluster lay a mean 0.07 eV (6%) from its values on the whole slab in our DFT code, mostly binding more, and 0.19 eV (25%) for one adsorption.", "zero_point_terms": "They are harmonic, from the vibrations of 11 atoms at and around the reacting bonds, with all the others held. Each is for r²SCAN+rVV10's own states, and needn't suit a method whose value is between others. DFT's are from central differences of 0.03 Å, which soften the turning of an X–H, so that a free H₂'s or HF's reads up to about 200i cm⁻¹. "}, "known_errors": ["This sort of step missed our check against measurements. Against 4 measured apparent activation energies, of silanes with silica's OH and of water with Al–CH₃, with zero-point terms added, r²SCAN+rVV10 was off by 0.27 eV on average (31% of their mean size), and too low in 2. On the same structures the error was 0.26 eV (30%) in HSE06-D3(BJ), 0.28 eV (33%) in rev-vdW-DF2, 0.48 eV (56%) in RPBE. Of 5 differences over 0.3 eV between those cases, r²SCAN+rVV10 had the right sign in 3, and was off by 0.45 eV (55%) on average. One reference was measured in supercritical CO₂, and one is our slope through two measured rates. No barrier of a metal precursor, or on a nitride, was checked. As a rough test of energies, one molecule's ligand exchanges in r²SCAN+rVV10 released this share of a whole cycle's measured heat, which includes the film's condensation: 72% for Al₂O₃. These checks, and any counts of repeated searches, are from calculations in our DFT code, another code. On our DFT code's structures for 81 cases, VASP's barriers and energies differed from that code's by a mean 0.016 eV in r²SCAN+rVV10 (1.4% of their mean size), by 0.009 eV or less in HSE06-D3(BJ) and RPBE (under 1%), and by 0.031 eV in rev-vdW-DF2 (3%). In the 38 quickest of 64 cases that were repeated whole, r²SCAN+rVV10's values differed by a median 0.013 eV (1%). But three of those searches ended with another path or site, and had values up to fourfold, or 1.5 eV, apart.", "In 97 random steps of this kind, searched with one potential, a second search with twice the tries found a path more than 0.1 eV lower, or one with no barrier, in 16, where barriers averaged 0.9 eV. Three slower ones hadn't ended, and neither search can find a mechanism that wasn't among its routes.", "In our DFT code, a finer k-mesh moved barriers and reaction energies by under 0.01 eV on average (under 1%), and by 0.17 eV at most.", "Energies are electronic ones, extrapolated to no smearing, with no zero-point, thermal or entropy terms and no spin–orbit coupling. They hold for this slab and coverage, and the slab's size wasn't varied for this case."], "doubts": ["Some of these results are doubtful; see the notes after them."], "reacting_bonds": {"site_and_mechanism": "at an OH bonded to one Si, with that group's own hydrogen", "bonds_to_form": ["H84–Cl90", "Si85–O83"], "bonds_to_break": ["O83–H84", "Si85–Cl90"]}, "outcome": "One saddle was found on the path.", "values": [{"quantity": "barrier", "definition": "The energy of the saddle less that of the adsorbed complex. The path itself starts 0.52 eV above the latter, and no barrier between those two was calculated.", "eV": null}, {"quantity": "saddle's energy from the gas", "definition": "The energy of the saddle less that of the reactants apart. It's negative where the saddle lies below the gas's level.", "eV": null}, {"quantity": "reverse barrier", "definition": "The energy of the saddle less that of the path's end.", "eV": null}, {"quantity": "largest rise", "definition": "Each method's own largest rise from one state to a later one, between the reactants and the products, among the states that it calculated. In r²SCAN+rVV10 it's from the adsorbed complex to the saddle.", "eV": null}, {"quantity": "adsorption energy", "definition": "The energy of the adsorbed complex less that of the reactants apart. It's negative where the gas binds, before it reacts. Only places near the reacting sites were searched.", "eV": {"r²SCAN+rVV10": -0.65, "CCSD(T) on a cluster": -0.72, "HSE06-D3(BJ)": -0.74, "rev-vdW-DF2": -0.63, "RPBE": 0.64, "ωB97M-V on a cluster": -0.78}, "agreement": "The slab's 3 methods with dispersion agree on the sign, and span 0.11 eV, or 17% of r²SCAN+rVV10's value. RPBE, without dispersion, has the opposite sign to r²SCAN+rVV10.", "zero_point_term_to_add_eV": {"r²SCAN+rVV10": 0.03}}, {"quantity": "reaction energy", "definition": "The energy of the products apart less that of the reactants apart. It's negative where the step releases energy. The surface after was relaxed from this path's end, and may not be in its lowest form.", "eV": {"r²SCAN+rVV10": -0.64, "CCSD(T) on a cluster": -0.9, "HSE06-D3(BJ)": -0.79, "rev-vdW-DF2": -0.64, "RPBE": 0.06, "ωB97M-V on a cluster": -0.85}, "agreement": "The slab's 3 methods with dispersion agree on the sign, and span 0.15 eV, or 23% of r²SCAN+rVV10's value. RPBE, without dispersion, has the opposite sign to r²SCAN+rVV10.", "zero_point_term_to_add_eV": {"r²SCAN+rVV10": -0.1}}, {"quantity": "reaction energy before anything leaves", "definition": "The energy of the path's end less that of the reactants apart.", "eV": {"r²SCAN+rVV10": -0.79, "CCSD(T) on a cluster": -0.97, "HSE06-D3(BJ)": -0.92, "rev-vdW-DF2": -0.77, "RPBE": 0.64, "ωB97M-V on a cluster": -0.94}, "agreement": "The slab's 3 methods with dispersion agree on the sign, and span 0.15 eV, or 19% of r²SCAN+rVV10's value. RPBE, without dispersion, has the opposite sign to r²SCAN+rVV10.", "zero_point_term_to_add_eV": {"r²SCAN+rVV10": -0.04}}, {"quantity": "desorption energy of what leaves", "definition": "The energy of the products apart less that of the path's end. It includes the surface's relaxation afterwards, and no barrier to it was searched for.", "eV": {"r²SCAN+rVV10": 0.15, "CCSD(T) on a cluster": 0.08, "rev-vdW-DF2": 0.14, "RPBE": -0.58, "ωB97M-V on a cluster": 0.09}, "zero_point_term_to_add_eV": {"r²SCAN+rVV10": -0.06}}], "notes": ["A separate search over sites and conformers found no product of this equation alone that lies more than 0.05 eV below this path's.", "No rate is given, since the barrier or the vibrations that were calculated don't support one.", "HSE06-D3(BJ)'s exact exchange is on VASP's coarser grid (PRECFOCK = Fast). "], "states": {"about": "All of these are r²SCAN+rVV10's, unless a key names another method. An atom's number is its place in the cell, and a bonded neighbour is any atom within about 1.3 times the sum of the covalent radii, which at a saddle can be a mere contact. Energies count from the surface before the step, with any arriving gas far away. An imaginary wavenumber is from DFT's curvature along a direction that the optimiser's model gave, so its size is roughly a lower limit. Stiff vibrations are the harmonic ones above 1300 cm⁻¹, of the atoms around the reacting bonds alone. A slab's gap and edges are those of the whole thin slab at its k-points, surface states and underside included, so they aren't the material's own. Those points omit Γ, so they can overstate even the slab's gap, and serve only to compare states. Where a molecule has no bound empty level, its LUMO is a state of its box. The dipole is the whole cell's, and is positive where its positive end is on top. Bader's charges are left out where their basins were doubtful, and on a slab with covalent bonds between like atoms, where their signs can mislead. Hirshfeld's are on another scale, and are usually several times smaller. ", "in_order": [{"state": "the surface before the step", "is": "a minimum", "lengths_Å": {"O83–H84": 0.96}, "stiff_vibrations_per_cm": [3788], "bonded_neighbours_Å": {"O83": "H84 0.96, Si56 1.67", "H84": "O83 0.96"}, "hirshfeld_charges_e": {"O83": -0.3, "H84": 0.17}, "gap_eV": {"r²SCAN+rVV10": 1.55, "HSE06-D3(BJ)": 1.99}, "band_edges_from_the_vacuum_eV": {"r²SCAN+rVV10": {"highest_filled": -4.94, "lowest_empty": -3.39}, "HSE06-D3(BJ)": {"highest_filled": -5.25, "lowest_empty": -3.26}}, "dipole_e_Å": 0.22}, {"state": "the arriving gas", "is": "a molecule of Si₂Cl₆", "lengths_Å": {"Si85–Cl90": 2.03}, "bonded_neighbours_Å": {"Si85": "Cl92 2.03, Cl90 2.03, Cl91 2.03, Si87 2.33", "Cl90": "Si85 2.03"}, "hirshfeld_charges_e": {"Si85": 0.26, "Cl90": -0.09}, "homo_lumo_gap_eV": {"r²SCAN+rVV10": 6.09, "HSE06-D3(BJ)": 6.83}}, {"state": "the adsorbed complex", "is": "a minimum off the path, the lowest that was found with the gas whole, which may lie at another site", "energy_eV": -0.65, "lengths_Å": {"Si85–Cl90": 2.05, "Si87–O83": 2.92, "Si85–O83": 2.94}, "stiff_vibrations_per_cm": [3605], "bonded_neighbours_Å": {"O83": "H84 0.97, Si56 1.68", "Si85": "Cl91 2.03, Cl92 2.04, Cl90 2.05, Si87 2.35", "Si87": "Cl88 2.04, Cl86 2.04, Cl89 2.04, Si85 2.35", "Cl90": "Si85 2.05"}, "hirshfeld_charges_e": {"O83": -0.29, "Si85": 0.27, "Si87": 0.27, "Cl90": -0.03}, "gap_eV": {"r²SCAN+rVV10": 1.57, "HSE06-D3(BJ)": 2.01}, "dipole_e_Å": 0.05}, {"state": "the path's start", "is": "a minimum", "lengths_Å": {"H84–Cl90": 2.07, "Si85–O83": 1.77, "O83–H84": 0.99, "Si85–Cl90": 2.34}}, {"state": "the saddle", "is": "a saddle", "lengths_Å": {"H84–Cl90": 1.97, "Si85–O83": 1.76, "O83–H84": 1.0, "Si85–Cl90": 2.45}, "angles_deg": {"O83–H84–Cl90": 124, "Si85–Cl90–H84": 58, "H84–O83–Si85": 101, "Cl90–Si85–O83": 76}, "stiff_vibrations_per_cm": [3082], "bonded_neighbours_Å": {"O83": "H84 1.00, Si85 1.76, Si56 1.80", "H84": "O83 1.00", "Si85": "O83 1.76, Cl91 2.03, Cl92 2.16, Cl90 2.45, Si87 2.34", "Cl90": "Si85 2.45"}, "hirshfeld_charges_e": {"O83": -0.19, "H84": 0.12, "Si85": 0.29, "Cl90": -0.16}, "gap_eV": {"r²SCAN+rVV10": 1.55, "HSE06-D3(BJ)": 1.99}, "dipole_e_Å": -0.28}, {"state": "the path's end", "is": "a minimum", "energy_eV": -0.79, "lengths_Å": {"H84–Cl90": 1.31, "Si85–O83": 1.63, "O83–H84": 1.75, "Si85–Cl90": 3.81}, "stiff_vibrations_per_cm": [2509], "bonded_neighbours_Å": {"O83": "Si85 1.63, Si56 1.71", "H84": "Cl90 1.31", "Si85": "O83 1.63, Cl91 2.03, Cl92 2.06, Si87 2.34", "Cl90": "H84 1.31"}, "hirshfeld_charges_e": {"O83": -0.28, "H84": 0.07, "Si85": 0.32, "Cl90": -0.01}, "gap_eV": {"r²SCAN+rVV10": 1.55, "HSE06-D3(BJ)": 1.99}, "dipole_e_Å": 0.04}, {"state": "the surface after the step", "is": "a minimum", "lengths_Å": {"Si85–O83": 1.6}, "bonded_neighbours_Å": {"O83": "Si85 1.60, Si56 1.67", "Si85": "O83 1.60, Cl91 2.03, Cl92 2.07, Si87 2.32"}, "hirshfeld_charges_e": {"O83": -0.3, "Si85": 0.32}, "gap_eV": {"r²SCAN+rVV10": 1.55, "HSE06-D3(BJ)": 1.99}, "band_edges_from_the_vacuum_eV": {"r²SCAN+rVV10": {"highest_filled": -5.18, "lowest_empty": -3.63}, "HSE06-D3(BJ)": {"highest_filled": -5.48, "lowest_empty": -3.49}}, "dipole_e_Å": 0.06}, {"state": "the leaving gas", "is": "a molecule of HCl", "lengths_Å": {"H84–Cl90": 1.28}, "stiff_vibrations_per_cm": [2975], "bonded_neighbours_Å": {"H84": "Cl90 1.28", "Cl90": "H84 1.28"}, "hirshfeld_charges_e": {"H84": 0.11, "Cl90": -0.11}, "homo_lumo_gap_eV": {"r²SCAN+rVV10": 7.79, "HSE06-D3(BJ)": 8.3}}]}, "structures": {"about": "Positions in Å of the reacting groups and the atoms that hold them, with the vacuum along +z. The slab is periodic in its plane, so two bonded atoms may be printed a cell apart. The minima and saddles are r²SCAN+rVV10's.", "the path's start": "Si56 11.41 2.17 14.80; O83 10.92 2.89 16.38; H84 10.86 3.88 16.36; Si85 11.05 2.54 18.12; Cl86 9.17 4.01 20.93; Si87 9.15 2.59 19.49; Cl88 7.66 2.95 18.14; Cl89 8.78 0.80 20.39; Cl90 11.03 4.88 18.16; Cl91 12.99 2.41 18.75; Cl92 10.79 0.43 17.62", "the saddle": "Si56 11.41 2.16 14.80; O83 10.93 2.84 16.40; H84 10.87 3.84 16.42; Si85 11.05 2.47 18.11; Cl86 9.24 4.02 20.91; Si87 9.14 2.63 19.45; Cl88 7.67 3.07 18.10; Cl89 8.67 0.85 20.32; Cl90 11.00 4.92 18.06; Cl91 12.97 2.45 18.79; Cl92 10.83 0.37 17.67", "the path's end": "Si56 11.43 2.16 14.92; O83 11.05 2.59 16.54; H84 10.90 4.33 16.72; Si85 11.17 1.98 18.04; Cl86 9.77 4.54 20.26; Si87 9.40 2.77 19.35; Cl88 7.81 2.93 18.09; Cl89 8.98 1.38 20.78; Cl90 10.83 5.62 16.95; Cl91 12.98 2.39 18.84; Cl92 10.91 -0.06 17.95"}, "notes_on_the_results": {"doubts": ["The path's start lies 0.52 eV above the adsorbed complex. No path up to it was converged, so a higher saddle may lie there. Or a much easier way may start from that complex.", "Another proposed path, which might be lower, came to nothing in DFT. It reacted in another way first."]}, "run_times": ["search for the step's paths with the learned potential PET-MAD and D3(BJ) (92 atoms): 5,321 s on 16 vCPUs (AMD EPYC).", "first guesses at the step's saddles with the learned potential PET-MAD and D3(BJ) (92 atoms): 197 s on 16 vCPUs (Intel Xeon).", "searches for saddles and their ends with a learned potential, and not DFT, 3 runs (92 atoms): 15 to 240 s each on one shared H100.", "relaxations with a learned potential, and not DFT, 2 runs (90 to 92 atoms): 21 to 35 s each on one shared H100.", "checks of the proposed structures with the learned potential PET-MAD and D3(BJ), 2 runs (92 atoms): 22 to 199 s each on 8 vCPUs (AMD EPYC).", "search for the lowest product with the learned potential PET-MAD and D3(BJ) (92 atoms): 375 s on 16 vCPUs (AMD EPYC).", "single points of a molecule or a capped cluster in HSE06-D3(BJ), ωB97M-V, r²SCAN+rVV10, in a triple-zeta basis, in PySCF, 4 runs (2 to 12 atoms): 15 to 137 s each on 8 vCPUs (AMD EPYC).", "CCSD(T) of a molecule or a capped cluster in a triple-zeta basis, with MP2 in a quadruple-zeta one, in PySCF, 2 runs (2 to 6 atoms): 10 to 18 s each on 8 vCPUs (AMD EPYC).", "CCSD(T) of a molecule or a capped cluster in a triple-zeta basis, with MP2 in a quadruple-zeta one, in PySCF, 5 runs (8 to 14 atoms): 249 to 1,711 s each on 16 vCPUs (AMD EPYC).", "single points of a molecule or a capped cluster in HSE06-D3(BJ), ωB97M-V, r²SCAN+rVV10, in a triple-zeta basis, in PySCF, 3 runs (14 atoms): 111 to 150 s each on 16 vCPUs (AMD EPYC)."]}